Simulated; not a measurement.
{"formula": "PbMg(SO4)2", "space_group": "C2/m", "property": "effective masses", "method": {"name": "r²SCAN without spin–orbit coupling or phonons, as the bare bands' conductivity masses, averaged over each edge's carriers at 300 K", "program": "The DFT code and BoltzTraP2 26.3.1", "known_error": "Without spin–orbit coupling, masses in compounds of Tl, Pb, Bi, Po or At can be far off, and in our tests on two lead chalcogenides were about four times the measured ones or more."}, "notes": ["A carrier's mass is the harmonic mean over directions.", "The distance to the next band is the least at one k-point, among the states within 0.1 eV of the edge.", "Spin–orbit coupling on its heavy atoms can change the masses markedly.", "Coordinates of k are in the reciprocal axes of the conventional cell.", "The remaining notes are on the crystal's structure and ground state.", "The gap in r²SCAN is typically 20 to 30% too narrow, by our tests.", "With spin–orbit coupling a gap in r²SCAN is usually too narrow, so it needn't be nearer the real one than the gap without."], "caution": "Some of these results are doubtful; see the notes after them.", "values": {"electron_mass_mₑ": 1.5, "electron_masses_by_direction_mₑ": {"along b": 1.2, "at 7° from [10−1]": 1.4, "along [101]": 1.8}, "electron_density_of_states_mass_mₑ": 2.3, "effective_density_of_conduction_states_at_300_K_per_cm3": 8.8e+19, "conduction_bottom_at": "zone-boundary point k = (0.5, 0.5, 0)", "distance_to_the_next_conduction_band_eV": 0.68, "hole_mass_mₑ": 3.0, "hole_masses_by_direction_mₑ": {"along b": 1.8, "at 20° from [10−1]": 3.2, "at 21° from the normal to the ab plane": 6.6}, "hole_density_of_states_mass_mₑ": 7.2, "effective_density_of_valence_states_at_300_K_per_cm3": 4.8e+20, "valence_top_at": "near k = (0.06, 0, 0.39)", "distance_to_the_next_valence_band_eV": 0.0}, "structure": {"cell": {"a": 8.229, "b": 5.221, "c": 7.442, "beta": 93.37}, "sites": [["Pb", "2a", 0, 0, 0], ["Mg", "2c", 0, 0, 0.5], ["S", "4i", 0.3654, 0, 0.7209], ["O", "4i", 0.2363, 0, 0.5795], ["O", "4i", 0.3056, 0, 0.9049], ["O", "8j", 0.031, 0.2679, 0.2965]], "relaxed_in": "r²SCAN", "starting_structure": "a calculated one, made by putting other elements into a structure from the Materials Project or the Crystallography Open Database and relaxing it with the learned potential PET-OMat"}, "ground_state": {"method": "r²SCAN", "program": "dft", "energy_above_hull_meV_per_atom": 0, "magnetic_order": "none"}, "notes_on_the_results": {"notes": ["HSE06 puts the valence top near k = (0, 0.43, 0.5), so the holes' masses may differ from these."]}, "run_times": {"this_property": ["r²SCAN single point with band energies, 5 runs (12 atoms, 63 k-points): from 6 s (bands at 105 k-points) to 25 s (bands at 320 k-points) on 16 vCPUs (AMD EPYC), summing to 63 s.", "r²SCAN single point with band energies (12 atoms, 63 k-points, bands at 1 k-point): 10 s on 4 vCPUs (Intel Xeon).", "BoltzTraP2, band interpolation and Boltzmann transport (12 atoms, 6 bands, 626 irreducible k-points): 11 s on 4 vCPUs (AMD EPYC).", "Together these used 18 vCPU-minutes."]}}